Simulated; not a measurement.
{"formula": "TiCu5Ga2", "space_group": "P4/mmm", "property": "optical response and colour of a metal", "method": {"name": "r²SCAN", "program": "dft", "known_error": "In our tests on 21 metals, its reflectance near 633 nm missed the measured one by 4 percentage points in the median, but by 19 to 28 in copper, TiN and AuAl₂, and in an earlier test by 38 in VN."}, "notes": ["The spectrum is that of independent particles, without local fields or spin–orbit coupling. The free electrons' damping isn't calculated, but taken as 0.1 eV. The transitions between bands are smeared by 0.1 eV, and their lifetimes, which would smooth peaks and dips, are left out.", "A reflectance is a flat surface's at normal incidence, and the colour is that of its mirror reflection in daylight. They and ε are means over polarisations. The film is free-standing and has that mean ε, and the sunlight is AM1.5G. The sphere is far smaller than the wavelength, and a value for a range is a mean over photon energy. The dip is the lowest clear local minimum from 390 to 750 nm, and its place is only rough.", "r²SCAN puts the filled d bands of Cu too high, so any transitions from them begin too low, in a true metal by some tenths of an eV.", "The lowest plasmon is taken as the first energy at which ε₁ rises through zero with an ε₂ under 2, or under 5 if that zero is sharp. The strongest peak of energy loss can lie far higher. Over 8 eV ε₁ often grazes zero, so the plasmon can be many eV wide, and another zero could have counted. Its energy hasn't been tested against measurement."], "values": {"unscreened_plasma_energy_of_free_electrons_eV": 4.43, "least_unscreened_plasma_energy_over_polarisations_eV": 4.24, "polarisation_of_plasmon_and_onset": "along c", "lowest_plasmon_eV": 14.82, "interband_onset_eV": null, "reflectance_percent": {"450 nm": 53, "550 nm": 49, "633 nm": 47, "650 nm": 48}, "permittivity_at_633_nm": {"ε1": 4.8, "ε2": 17}, "dip_in_reflectance": {"wavelength_nm": 600, "reflectance_percent": 46}, "interband_ε2": {"0.5 eV": 44, "0.75 eV": 28, "1 eV": 29, "1.25 eV": 27, "1.5 eV": 22, "2 eV": 16, "3 eV": 24, "5 eV": 7.5}, "colour_CIELAB": {"L*": 75, "a*": -1, "b*": -5, "C*": 5}, "sunlight_absorbed_by_an_opaque_piece_percent": 44, "daylight_through_a_10_nm_film_percent": 24, "width_of_hyperbolic_range_eV": 0.0, "absorption_of_a_small_sphere_in_water_um2_per_um3": {"400 to 700 nm": 11, "700 to 1350 nm": 5.7}, "mean_interband_ε2_from_800_to_2500_nm": 29}, "structure": {"cell": {"a": 4.202, "c": 5.798}, "sites": [["Ti", "1a", 0, 0, 0], ["Cu", "1d", 0.5, 0.5, 0.5], ["Cu", "4i", 0, 0.5, 0.258], ["Ga", "1b", 0, 0, 0.5], ["Ga", "1c", 0.5, 0.5, 0]], "relaxed_in": "r²SCAN", "starting_structure": "a calculated one from the Open Quantum Materials Database"}, "ground_state": {"method": "r²SCAN", "program": "dft", "energy_above_hull_meV_per_atom": 54, "magnetic_order": "none"}, "notes_on_the_results": {"notes": ["The free electrons' plasma energy is 4.43 eV (4.2 across c and 4.8 along c). The plasmon is given for light polarised along c, where the crystal conducts best. That polarisation's ε₁ first rises through zero at 0.92 eV, but with an ε₂ of 43 that is too damped to count as a plasmon. The lowest zero that is sharp, or has little loss, is the plasmon at 14.82 eV.", "Up to 8 eV, the mean ε₂ of the transitions between bands has a local peak of 26 at 2.9 eV. For light polarised along c, the ε₂ of the transitions between bands is already over 1 at 0.3 eV, the lowest energy that is looked at, so no onset is given. A clear window, in which it stays under 1 just above the plasmon, is looked for only where the plasmon lies under 5 eV.", "At 633 nm, depending on the polarisation, it reflects 45% across c and 51% along c, a contrast of 6 points.", "The absorption of a small sphere of it in water has no strong, clear peak between 0.5 and 5 eV, but rises to 70 μm² per μm³ by 5 eV. The sphere's plasmon needs ε₁ near −3.5 and a small ε₂.", "From 1.02 eV to 1.86 eV, ε₁ is negative for one polarisation and positive for another, and that is the widest of several such stretches. But to count as hyperbolic it has to be larger in size than ε₂ in both, and no such range is 0.05 eV wide. Within that stretch it comes nearest at 1.69 eV, where ε is 4.7 + 19i across c and −5.0 + 20i along c."]}, "run_times": {"this_property": ["r²SCAN single point with independent-particle optics (8 atoms, 576 k-points, 107 bands, k·p interpolation between the k-points): 90 s on 4 vCPUs (Intel Xeon)."]}}